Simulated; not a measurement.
{"formula": "CaCuAu4Zn2", "space_group": "R-3m", "property": "orbital make-up of the electronic states", "method": {"name": "r²SCAN, with Löwdin's projections of the states", "program": "our DFT code", "known_error": "In our tests on 61 crystals, our DFT code and VASP agreed within 0.05 eV on a centre and 1 point on a share nine times in ten, but another choice of orbitals often changes a share by 10 to 60% of itself, and typically moves a centre by 0.1 eV, or by 0.3 for an early metal's d and 0.7 for a metal's p."}, "notes": ["Our DFT code projects the states on free atoms' orbitals, made orthogonal by Löwdin's method, and our own script averages over energy, so counts and shares are approximate.", "A shell's centre is the mean energy of the middle 80% of its filled states, over all its element's atoms, and its marks are the means around their 10% and 90% points. Its count includes its share of the bonds, so a formally empty shell has one too.", "In our tests against measurement (in arXiv:1505.05245 and arXiv:2007.11150), r²SCAN put the d states of Zn and Cd 1.6 to 3.2 eV too high.", "Energies are from the Fermi level, and states are counted down to −12 eV, or −17 for Zn 3d. A shell may have gaps between its marks, so its centre is a mean and needn't be a level. Weight in a distant band can pull a mark far out, and the centre too.", "Densities of states are of both spins, and are converged to about 5%, except beside narrow peaks and in dips. Those at the Fermi level are averaged over about 0.1 eV, so beside a steep edge they take in its tail.", "The empty d shell of Ca is projected on for the shares, and not for the counts.", "The d shell of Ca is wide enough to take in part of the neighbours' states, so its weight at the Fermi level can be too high.", "These states are calculated without spin–orbit coupling, which would split Au 5d."], "caution": "Some of these results are doubtful; see the notes after them.", "structure": {"cell": {"a": 4.388, "c": 26.05}, "sites": [["Ca", "3a", 0, 0, 0], ["Cu", "3b", 0, 0, 0.5], ["Au", "6c", 0, 0, 0.1321], ["Au", "6c", 0, 0, 0.4008], ["Zn", "6c", 0, 0, 0.2393]], "relaxed_in": "r²SCAN", "starting_structure": "a calculated one from the Alexandria database"}, "values": {"filled_shells": {"Cu 3d": {"electrons_per_atom": 9.8, "centre_eV": -2.59, "lower_mark_eV": -4.8, "upper_mark_eV": -1.8}, "Au 5d": {"electrons_per_atom": 9.8, "centre_eV": -4.8, "lower_mark_eV": -6.4, "upper_mark_eV": -3.2}, "Zn 3d": {"electrons_per_atom": 10.0, "centre_eV": -7.64, "lower_mark_eV": -7.9, "upper_mark_eV": -6.5}}, "states_at_the_fermi_level_per_eV_per_atom": 0.31, "mean_states_per_eV_per_atom_in_ranges_from_the_fermi_level": {"−1.5 to 0 eV": 0.34, "−0.3 to 0 eV": 0.32, "0 to 0.3 eV": 0.29, "0 to 1.5 eV": 0.31}, "shares_at_the_fermi_level_percent": {"Ca 3d": 16, "Au 5d": 10, "Cu 3d": 4, "the rest": 70}, "states_at_the_fermi_level_per_eV_per_atom_of_its_element": {"Ca 3d": 0.4, "Cu 3d": 0.098, "Au 5d": 0.062, "Zn 3d": 0.006}}, "ground_state": {"method": "r²SCAN", "program": "our DFT code", "energy_above_hull_meV_per_atom": 88, "magnetic_order": "none"}, "notes_on_the_results": {"notes": ["Within 1.5 eV of the Fermi level the density of states, per eV and atom and averaged over about 0.1 eV, is highest (0.40) at −1.45 eV. Within 1.5 eV of the Fermi level it is lowest (0.28) at +0.20 eV.", "The rest of the states lies in shells that aren't named, such as most elements' outer s, or in no orbital, as between the atoms. At the Fermi level it is so large that the named shells are a poor description. Most metals' empty p shells aren't projected on, so their neighbours' counts and shares take in part of that weight."]}, "run_times": {"this_property": ["Our DFT code, r²SCAN single point with density of states, 2 runs (8 atoms, 10×10×10 k-mesh, 18×18×18 k-mesh for the density of states): 42 to 88 s each on 16 vCPUs (Intel Xeon).", "Of these, the runs added for the analysis of the shells (methods run: r²SCAN) used 11 vCPU-minutes.", "Of these, the runs added for the analysis of the Fermi level (methods run: r²SCAN) used 23 vCPU-minutes.", "A calculation may also rest on runs that weren't added for it."]}}